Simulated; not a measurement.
{"formula": "Sc2Mg3Au2Zn", "space_group": "P-4m2", "property": "relaxed structure and formation energy", "method": {"name": "r²SCAN", "program": "our DFT code", "known_error": "On alloys and other crystals with few anions or none in our tests, it missed measured formation enthalpies by 0.05 eV per atom and volumes by 1.5% on average. Its competing phases and elements may have used any of our builds. Put on one zero, their energies agreed within 0.13 meV per atom in nine of ten, but about one magnetic run in fifty ended in another state."}, "notes": ["A learned potential took the relaxation's first steps, and DFT finished it. No distortion of lower symmetry was looked for, except any that an order of spins or orbitals brings, so the crystal may be unstable against one.", "The values with spin–orbit coupling rest on a further run, with no atom moved. All the others leave it out. In our tests on six compounds, our DFT code and VASP differed by 0.01 eV per atom on average in the coupling's effect on the formation energy.", "The hull is built from a list of measured and predicted phases of these elements, in the same method. Most of those were relaxed by a learned potential and then loosely by DFT, which in a few left the potential's cell as it was.", "In our tests the cohesive energies of 22 transition metals missed by 0.4 eV per atom on average, and a compound carries its elements' errors in proportion.", "The states at the Fermi level are averaged over about 0.1 eV.", "A label such as Mg1 counts that element's sites, in the structure's order.", "The formation energy is relative to hcp Sc (ferromagnetic in r²SCAN, unlike the real metal; the moments lower that metal by about 40 meV per Sc atom), hcp Mg, fcc Au and hcp Zn.", "Our list of phases has no other structure of this formula, so none was compared."], "values": {"formation_energy_eV_per_atom": -0.511, "energy_above_hull_meV_per_atom": 49, "cohesive_energy_eV_per_atom": 3.2, "band_gap_eV": 0.0, "states_at_fermi_level_per_eV_per_atom": 0.47, "unenhanced_sommerfeld_coefficient_mJ_per_K2_per_mol_of_atoms": 1.11, "density_g_per_cm3": 6.95, "volume_Å3_per_atom": 18.57, "magnetic_order": "none", "formation_energy_with_spin_orbit_eV_per_atom": -0.53, "band_gap_with_spin_orbit_eV": 0.0, "states_at_fermi_level_with_spin_orbit_per_eV_per_atom": 0.49, "dimensions_of_bonding": 3, "is_polar": false, "nearest_neighbours_Å": {"Sc–Au": 2.84, "Sc–Zn": 2.84, "Mg–Au": 2.86, "Mg–Mg": 2.92}, "neighbours": {"Sc": "4 Au (2 at 2.84 and 2 at 2.94 Å), 2 Zn at 2.84 Å and 7 Mg (2 at 2.94, 1 at 3.23 and 4 at 3.32 Å)", "Mg1": "4 Mg at 2.92 Å, 4 Sc at 2.94 Å and 6 Au (4 at 3.32 and 2 at 3.38 Å)", "Mg2": "4 Au (2 at 2.86 and 2 at 2.92 Å), 2 Zn at 2.86 Å, 2 Mg at 2.92 Å and 5 Sc (1 at 3.23 and 4 at 3.32 Å)", "Au1": "8 Mg (4 at 2.92 and 4 at 3.32 Å), 4 Sc at 2.94 Å and 2 Zn at 3.38 Å", "Au2": "4 Sc at 2.84 Å, 6 Mg (4 at 2.86 and 2 at 3.38 Å) and 4 Zn at 3.32 Å", "Zn": "4 Sc at 2.84 Å, 4 Mg at 2.86 Å and 6 Au (4 at 3.32 and 2 at 3.38 Å)"}, "lowest_mixture_of_other_formulas": [{"formula": "ScMgAu", "space_group": "Pnma", "share_of_atoms": 0.562, "formation_energy_eV_per_atom": -0.667, "structure_is_from": "OQMD"}, {"formula": "Mg3Au", "space_group": "P6_3cm", "share_of_atoms": 0.25, "formation_energy_eV_per_atom": -0.434, "structure_is_from": "the Materials Project"}, {"formula": "ScZn2", "space_group": "P6/mmm", "share_of_atoms": 0.188, "formation_energy_eV_per_atom": -0.407, "structure_is_by_analogy": true}], "energy_above_that_mixture_meV_per_atom": 49}, "structure": {"cell": {"a": 4.69, "c": 6.752}, "sites": [["Sc", "2g", 0, 0.5, 0.2637], ["Mg", "1a", 0, 0, 0], ["Mg", "2g", 0, 0.5, 0.7426], ["Au", "1b", 0.5, 0.5, 0], ["Au", "1d", 0, 0, 0.5], ["Zn", "1c", 0.5, 0.5, 0.5]], "relaxed_in": "r²SCAN", "before_relaxation": {"source": "a calculated one from the Open Quantum Materials Database", "space_group": "P-4m2", "cell": {"a": 4.741, "c": 6.738}, "sites": [["Sc", "2g", 0, 0.5, 0.2632], ["Mg", "1a", 0, 0, 0], ["Mg", "2g", 0, 0.5, 0.7428], ["Au", "1b", 0.5, 0.5, 0], ["Au", "1d", 0, 0, 0.5], ["Zn", "1c", 0.5, 0.5, 0.5]]}}, "notes_on_the_results": {"notes": ["No lower state came from starting with parallel or opposed spins."]}, "run_times": {"relaxation_and_ground_state": ["The learned potential PET-MAD, first guess at the structure, which DFT may not use (8 atoms): 15 s on 4 vCPUs (AMD EPYC).", "Our DFT code, r²SCAN single point, 10 runs: from 8 s (8 atoms, 216 k-points, light settings) to 34 s (16 atoms, 128 k-points, spin-polarised, light settings) on 4 vCPUs (AMD EPYC), summing to 2.9 min.", "Our DFT code, r²SCAN single point, 2 runs (16 atoms, spin-polarised, light settings): 12 s (128 k-points) and 13 s (108 k-points) on 16 vCPUs (AMD EPYC).", "Our DFT code, r²SCAN relaxation (8 atoms, 256 k-points, 5 steps): 22 s on 4 vCPUs (AMD EPYC).", "Our DFT code, r²SCAN single point with band energies (8 atoms, 294 k-points, bands at 157 k-points): 19 s on 4 vCPUs (AMD EPYC).", "Our DFT code, r²SCAN single point with density of states (8 atoms, 108 k-points, 864-point k-mesh for the density of states): 19 s on 4 vCPUs (AMD EPYC).", "Our DFT code, r²SCAN+SOC single point with density of states (8 atoms, 108 k-points, 864-point k-mesh for the density of states): 17 s on 16 vCPUs (AMD EPYC).", "Together these used 28 vCPU-minutes."]}}